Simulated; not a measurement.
{"material": "amorphous La₂O₃", "defect": "Be in place of La", "method": "These results are calculated by density functional theory, in the hybrid HSE06 unless a key names another functional. The film is modelled by 6 periodic cells, with no surface, which were chosen from 9 for a low energy and a wide gap. First the learned potential PET-MAD-S 1.6 quenched them from the melt at about 400 K/ps, with springs to keep hot anions from pairing. r²SCAN then aged each by keeping whichever of over 100 local disturbances lowered it, and r²SCAN+rVV10 relaxed it to zero stress. Plain r²SCAN then relaxed its atoms once more. Each site is a random La atom of a cell. The film only relaxes about the defect, and isn't melted or annealed with it, so an impurity that was there during growth may be bonded otherwise. Our plane-wave PAW DFT code relaxed each charge at fixed volume and spin, first in r²SCAN (500 eV) from distorted starts and from the neighbouring charges' structures, and then in HSE06 (450 eV) from the best of those, at Γ. Spin–orbit coupling and zero-point motion are left out. Charged cells have Kumagai and Oba's correction, and vertical levels that of Gake et al., both in our own code, with the film's dielectric constants from perturbation theory in r²SCAN, at Γ in one to three of its cells.", "known_error": "In our tests, mostly on vacancies, H and main-group guests in oxides and nitrides, a site's thermodynamic level in HSE06 moved by 0.05 eV in VASP at the same structures (root mean square), by 0.2 in a cell four times as large, and by 0.2 with 60% more starts, which moved a mean of six sites by 0.1. Most hardly moved, and a few by 1 eV or more. Those starts moved HSE06's vertical levels by 0.4 eV, and formation energies in both HSE06 and r²SCAN by 0.2, apart from two sites in Si₃N₄. Where we compared them, HSE06's gaps of such cells lay from about 1.5 eV under measured ones (SiO₂ and AlN) to about 1 over (Nb₂O₅), so whether a level near an edge is in a real film's gap isn't settled.", "check_against_measurements": "In HSE06, eleven vertical levels in amorphous oxides were 0.9 eV from measured absorption, photoemission and detrapping energies (root mean square), which misses our bar of 0.6, though an absorption also has the attraction that these leave out. The error in a change was 1.2 eV, against 2.1 for predicting none. HSE06's thermodynamic levels in two silicate glasses failed against redox potentials in melts: under 80% of pairs were in order, and changes were worse than predicting none. A melt compensates each charge and these cells don't, and the errors follow the defect's charge, by about 1 eV for each unit.", "definitions": "A level is the Fermi level at which two relaxed charges are equal in energy, whatever barrier lies between them. A vertical level keeps the atoms of its first charge, and has no attraction between electron and hole. Each method's edges are its own highest filled and lowest empty levels of the same cell with nothing added. They can be tail states, and they and the film's own traps can lie on the miscoordinated atoms that a fast quench leaves. U is the level at which a charge gains an electron less that at which it loses one. It is given only at sites where every carrier is on or beside the defect, and the spin on the Be changes in both steps with no bond between anions made or broken, so its mean needn't be the difference of the mean levels. A carrier counts as spread if under about half of it lies in a sphere of 15 atoms' volume. So small a cell can't hold a shallow, hydrogen-like state. A state with no unpaired electron is spin-restricted. Each method has its own state of each charge, which is the lowest that it found, except that one with a spread carrier has to be 0.7 eV lower to count, and one with a carrier trapped elsewhere 0.5 eV. Charges that weren't tried can be lower, as the film itself can trap further carriers. A bond is any contact within 0.45 Å of the covalent radii's sum that no third atom bridges at over 80°. Formation energies have the Fermi level at the method's own valence edge, and exchange atoms with hcp Be and double hcp La. They leave out what the glass itself gained, where undoing the defect shows a gain. If the Be held all the change, its formal valence would be the charge plus 3. An atom's spin or share is that in its Voronoi cell.", "charges_tried": ["0", "−1"], "site": "5 of 6", "place_angstrom": [3.89, 10.97, 7.68], "bonds_of_the_La_that_was_there_in_r2scan": "O at 2.38, O at 2.40, O at 2.47, O at 2.48, O at 2.51, O at 2.55, O at 2.65 Å", "the_host_cells_atoms_by_number_of_bonds_in_r2scan": {"La": {"5": 8, "6": 17, "7": 15, "8": 2}, "O": {"3": 3, "4": 47, "5": 12, "6": 1}}, "structure_before_relaxing_made_from_the_r2scan_host": {"lattice_angstrom": [[12.421, 0.421, 0.186], [0.425, 12.312, 0.241], [0.185, 0.238, 12.143]], "positions_angstrom": {"La1": [4.16, 7.69, 5.84], "La2": [9.65, 11.9, 9.86], "La3": [10.95, 7.91, 4.19], "La4": [7.41, 8.99, 4.88], "La5": [1.46, 9.87, 4.12], "La6": [0.98, 8.54, 7.6], "La7": [1.62, 6.64, 2.17], "La8": [3.49, 9.17, 10.96], "La9": [10.35, 8.55, 9.67], "La10": [2.48, 11.75, 0.96], "La11": [0.43, 1.17, 6.45], "La12": [2.88, 1.97, 9.9], "La13": [11.09, 0.85, 3.43], "La14": [5.96, 11.67, 10.76], "La15": [8.38, 11.49, 2.75], "La16": [4.83, 6.02, 12.04], "La17": [8.47, 5.75, 6.68], "La18": [6.52, 2.39, 9.13], "La19": [6.88, 8.6, 8.55], "La20": [10.77, 6.17, 0.32], "La21": [4.8, 8.68, 2.32], "La22": [4.47, 5.54, 8.35], "La23": [11.04, 4.44, 4.1], "La24": [4.81, 12.5, 3.65], "La25": [1.34, 4.95, 6.2], "La26": [11.62, 10.38, 1.04], "La27": [1.58, 5.58, 10.2], "La28": [1.01, 11.6, 9.94], "La29": [7.2, 2.44, 3.92], "La30": [7.65, 8.65, 12.23], "La31": [7.83, 6.08, 2.73], "La32": [10.48, 10.85, 6.29], "La33": [9.29, 2.31, 6.63], "La34": [1.57, 3.12, 1.08], "La35": [8.09, 5.39, 10.48], "La36": [11.13, 4.41, 8.86], "La37": [4.08, 2.4, 6.28], "La38": [5.24, 2.47, 0.69], "La39": [7.07, 12.0, 6.69], "La40": [11.02, 2.14, 12.18], "La41": [4.62, 4.96, 3.65], "O42": [3.0, 7.71, 3.79], "O43": [6.21, 4.19, 10.94], "O44": [0.93, 1.55, 11.61], "O45": [8.65, 6.51, 12.48], "O46": [6.22, 6.57, 7.38], "O47": [10.91, 5.13, 6.61], "O48": [0.17, 11.58, 5.33], "O49": [8.94, 6.93, 8.77], "O50": [10.26, 6.12, 2.58], "O51": [5.58, 9.43, 6.55], "O52": [8.47, 3.92, 8.38], "O53": [4.4, 3.28, 8.46], "O54": [2.92, 3.92, 11.28], "O55": [3.86, 4.99, 5.91], "O56": [12.84, 6.0, 4.26], "O57": [6.54, 7.21, 10.6], "O58": [2.16, 9.82, 9.03], "O59": [6.74, 2.1, 6.32], "O60": [6.37, 0.97, 2.03], "O61": [1.81, 2.81, 5.64], "O62": [5.86, 7.16, 4.21], "O63": [1.36, 10.24, 11.85], "O64": [5.23, 9.75, 0.22], "O65": [5.13, 9.86, 9.39], "O66": [8.86, 0.67, 4.42], "O67": [4.46, 12.48, 5.9], "O68": [12.52, 8.84, 2.68], "O69": [11.47, 10.37, 8.65], "O70": [3.43, 11.86, 10.85], "O71": [0.65, 5.27, 0.39], "O72": [5.96, 6.87, 1.39], "O73": [3.56, 6.82, 10.21], "O74": [2.58, 9.47, 6.21], "O75": [9.76, 10.01, 4.17], "O76": [1.96, 0.55, 8.1], "O77": [4.83, 2.62, 4.08], "O78": [1.05, 4.01, 8.54], "O79": [11.15, 2.11, 8.19], "O80": [6.52, 4.14, 2.39], "O81": [6.75, 11.35, 4.43], "O82": [8.04, 13.15, 10.68], "O83": [10.39, 4.28, 11.19], "O84": [0.61, 11.32, 2.32], "O85": [4.95, 1.61, 10.93], "O86": [12.11, 9.07, 5.85], "O87": [11.63, 2.87, 2.13], "O88": [8.2, 9.97, 10.22], "O89": [8.64, 4.17, 4.69], "O90": [7.45, 9.22, 2.36], "O91": [10.29, 12.47, 1.75], "O92": [10.29, 8.6, -0.15], "O93": [3.28, 4.7, 1.86], "O94": [2.38, 6.64, 7.57], "O95": [11.16, 2.42, 5.19], "O96": [3.21, 1.4, 1.52], "O97": [11.44, 12.35, 11.29], "O98": [5.79, 12.6, 8.54], "O99": [9.22, 12.53, 7.67], "O100": [3.27, 7.61, 0.82], "O101": [3.46, 10.71, 2.91], "O102": [8.82, 7.14, 4.86], "O103": [11.84, 6.82, 9.96], "O104": [8.43, 9.8, 6.94], "Be105": [3.89, 10.97, 7.68]}}, "gap_in_hse06_ev": 4.7, "gap_in_r2scan_ev": 3.69, "levels": [{"charges": "0/−1", "above_valence_edge_in_hse06_ev": 0.5, "below_conduction_edge_in_hse06_ev": 4.2, "above_valence_edge_in_r2scan_ev": -0.06, "notes_on_hse06": ["Here the spin changes on the atoms beside the Be, and hardly on the Be itself."]}], "vertical_levels": [{"from_charge": "0", "to_charge": "−1", "above_valence_edge_in_hse06_ev": 2.85, "below_conduction_edge_in_hse06_ev": 1.85}], "states_in_hse06": [{"charge": "0", "unpaired_electrons": 1, "carriers": "on or beside the defect", "lowest_of_the_charges_tried_at_fermi_levels": "below 0.50 eV", "formation_energy_in_r2scan_ev": 6.52, "bonds_of_the_added_Be": "O at 1.56, O at 1.57, O at 1.59 Å", "atoms_with_most_spin": [{"atom": "O65", "spin": 0.5, "from_the_added_atom_angstrom": 1.6, "bonds": "Be at 1.59, La at 2.55, La at 2.92, La at 3.05, La at 3.15 Å"}, {"atom": "O51", "spin": 0.47, "from_the_added_atom_angstrom": 2.8, "bonds": "La at 2.38, La at 2.45, La at 2.47, La at 2.60 Å"}], "other_minima": [{"uncorrected_energy_over_this_in_hse06_ev": -0.2, "unpaired_electrons": 1, "carriers": "some trapped elsewhere in the film"}], "unpaired_electrons_tried_in_either_method": [1], "starts": {"HSE06": 3, "r²SCAN": 12}, "largest_force_ev_per_angstrom": 0.019, "relaxed_positions_of_atoms_that_moved_over_0.15_angstrom": {"La19": [7.0, 8.48, 8.53], "La32": [10.42, 10.72, 6.34], "La33": [9.17, 2.07, 6.56], "La36": [11.07, 4.1, 8.78], "La39": [6.47, 11.84, 6.89], "O43": [6.23, 4.19, 11.1], "O49": [9.05, 6.76, 8.92], "O51": [5.86, 9.35, 6.52], "O58": [2.32, 9.9, 8.92], "O59": [6.62, 1.99, 6.34], "O64": [5.27, 9.61, -0.04], "O65": [4.89, 9.9, 8.4], "O66": [8.91, 0.74, 4.28], "O74": [2.83, 9.54, 6.42], "O76": [1.64, 0.89, 8.39], "O78": [0.89, 4.18, 8.53], "O79": [10.98, 1.87, 8.15], "O85": [5.0, 1.58, 11.13], "O89": [8.68, 4.03, 4.88], "O90": [7.37, 9.33, 2.29], "O98": [5.63, 12.95, 8.75], "O99": [9.01, 12.25, 7.57], "O102": [8.82, 7.03, 4.75], "O103": [12.33, 7.54, 9.63], "O104": [8.75, 9.16, 7.03], "Be105": [3.42, 9.97, 7.8]}}, {"charge": "−1", "unpaired_electrons": 0, "lowest_of_the_charges_tried_at_fermi_levels": "above 0.50 eV", "formation_energy_in_r2scan_ev": 6.46, "correction_included_in_hse06_ev": 0.27, "bonds_of_the_added_Be": "O at 1.57, O at 1.57, O at 1.59 Å", "unpaired_electrons_tried_in_either_method": [0], "starts": {"HSE06": 1, "r²SCAN": 8}, "largest_force_ev_per_angstrom": 0.039, "relaxed_positions_of_atoms_that_moved_over_0.15_angstrom": {"La1": [4.32, 7.73, 5.81], "La4": [7.58, 8.94, 4.78], "La5": [1.73, 10.02, 4.42], "La9": [10.23, 8.44, 9.42], "La14": [5.86, 11.69, 10.57], "La20": [10.89, 6.71, 0.59], "La32": [10.49, 10.65, 6.36], "La33": [9.15, 2.02, 6.55], "La35": [8.22, 5.3, 10.68], "La36": [10.98, 4.17, 8.77], "La39": [6.42, 11.82, 6.81], "O42": [2.98, 7.91, 3.84], "O43": [6.24, 4.18, 11.09], "O45": [8.8, 6.6, 12.49], "O47": [11.04, 5.18, 6.48], "O49": [9.45, 6.3, 8.95], "O50": [10.22, 5.97, 2.61], "O51": [6.0, 9.3, 6.37], "O52": [8.44, 3.72, 8.16], "O57": [6.72, 7.2, 10.49], "O59": [6.61, 1.91, 6.25], "O64": [5.26, 9.66, 0.01], "O65": [4.83, 9.9, 8.86], "O66": [8.92, 0.77, 4.19], "O68": [12.0, 8.26, 2.1], "O74": [2.98, 9.53, 6.59], "O76": [1.67, 0.9, 8.39], "O78": [0.83, 4.19, 8.53], "O79": [10.96, 1.9, 8.1], "O82": [7.99, 13.09, 10.48], "O83": [10.31, 4.0, 11.05], "O84": [0.66, 11.01, 2.49], "O85": [5.03, 1.57, 11.05], "O86": [12.4, 9.01, 5.74], "O87": [11.71, 2.72, 2.19], "O88": [7.96, 10.06, 10.07], "O89": [8.66, 4.05, 4.85], "O91": [10.39, 12.35, 1.74], "O92": [10.08, 8.85, -0.32], "O98": [5.58, 12.98, 8.64], "O99": [9.02, 12.14, 7.52], "O102": [8.86, 7.03, 4.73], "O103": [12.32, 7.6, 9.7], "O104": [8.96, 8.9, 7.23], "Be105": [3.49, 9.94, 8.05]}}]}